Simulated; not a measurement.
{"series": "Loss of Cl from SnClₙ(NMe2)₄₋ₙ as a radical, in the gas", "what_changes": "the number of Cl ligands, n", "about": "These values are gathered from the members' own records, and the series may have further members that aren't given here. A pair of members is compared in the methods that have both. The methods disagree on it if two put it in opposite orders, each by more than any stated margin, and it's otherwise too close to tell if one is within that margin. Signs are counted likewise. A percentage is null where the mean size is within the margin. Agreement between methods doesn't show that they're right.", "quantities": [{"quantity": "the reaction's enthalpy at 298 K, in kJ/mol", "methods_and_checks": ["Single points, in Gaussian bases, on PBE0-D3(BJ) structures, with shared vibrational and spin–orbit terms. CCSD(T) is in a triple-zeta basis, with MP2's correction to quadruple zeta. A member may never have been made. The check that follows covers only the members that are marked as within it. On 36 measured main-group bond enthalpies (nearly all to H, halogens or alkyls, and none of them to Ga or In), ωB97M-V is off by a mean of 10 kJ/mol (3.1%), and passes the marks that were set beforehand."], "members": [{"member": "SnCl(NMe2)3", "note": "It's within the check.", "ωB97M-V": 378.7, "PBE0-D3(BJ)": 361.6, "r²SCAN-D4": 345.3, "ωB97M(2)": 376.1, "CCSD(T)": 369.7}, {"member": "SnCl2(NMe2)2", "note": "It's within the check. The DFT code warned of SnCl(NMe2)2 in CCSD(T) (reference not lowest), so that method's value is less sure.", "ωB97M-V": 364.5, "PBE0-D3(BJ)": 345.6, "r²SCAN-D4": 330.4, "ωB97M(2)": 364.0, "CCSD(T)": 354.8}, {"member": "SnCl3(NMe2)", "note": "It's within the check.", "ωB97M-V": 329.1, "PBE0-D3(BJ)": 316.9, "r²SCAN-D4": 307.8, "ωB97M(2)": 334.2, "CCSD(T)": 324.5}, {"member": "SnCl4", "note": "It's within the check.", "ωB97M-V": 348.8, "PBE0-D3(BJ)": 341.0, "r²SCAN-D4": 339.5, "ωB97M(2)": 352.1, "CCSD(T)": 346.0}], "agreement": {"margin": 4.0, "all methods": {"on_each_member's_sign": {"agree": 4, "disagree": 0}, "on_each_pair's_order": {"agree": 5, "disagree": 1}}, "PBE0-D3(BJ) against ωB97M-V": {"on_each_member's_sign": {"agree": 4, "disagree": 0}, "on_each_pair's_order": {"agree": 6, "disagree": 0}, "mean_difference": -14.0, "mean_absolute_difference_as_percent_of_the_mean_size": 3.9, "mean_absolute_difference_in_changes_between_members_as_percent_of_their_mean_size": 23.2}, "r²SCAN-D4 against ωB97M-V": {"on_each_member's_sign": {"agree": 4, "disagree": 0}, "on_each_pair's_order": {"agree": 5, "disagree": 1}, "mean_difference": -24.5, "mean_absolute_difference_as_percent_of_the_mean_size": 6.9, "mean_absolute_difference_in_changes_between_members_as_percent_of_their_mean_size": 52.6}, "ωB97M(2) against ωB97M-V": {"on_each_member's_sign": {"agree": 4, "disagree": 0}, "on_each_pair's_order": {"agree": 6, "disagree": 0}, "mean_difference": 1.33, "mean_absolute_difference_as_percent_of_the_mean_size": 0.8, "mean_absolute_difference_in_changes_between_members_as_percent_of_their_mean_size": 16.4}, "CCSD(T) against ωB97M-V": {"on_each_member's_sign": {"agree": 4, "disagree": 0}, "on_each_pair's_order": {"agree": 6, "disagree": 0}, "mean_difference": -6.53, "mean_absolute_difference_as_percent_of_the_mean_size": 1.8, "mean_absolute_difference_in_changes_between_members_as_percent_of_their_mean_size": 15.3}}}, {"quantity": "the length of the bond that breaks, in Å", "methods_and_checks": ["Relaxed in PBE0-D3(BJ), in the DFT code. On 33 measured gas-phase bond lengths, PBE0-D3(BJ) is off by a mean of 0.009 Å (0.5%), and passes the marks that were set beforehand."], "members": [{"member": "SnCl(NMe2)3", "PBE0-D3(BJ)": 2.371}, {"member": "SnCl2(NMe2)2", "PBE0-D3(BJ)": 2.331}, {"member": "SnCl3(NMe2)", "PBE0-D3(BJ)": 2.319}, {"member": "SnCl4", "PBE0-D3(BJ)": 2.29}]}]}